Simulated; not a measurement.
{"step": "C2H2* → CHC* + H*", "face": "CoSi₂(110)", "about": "Part of a network of reactions for the thermal atomic layer deposition of CoSi2 on itself. The slab was cut from the crystal at rev-vdW-DF2's lattice (a = 5.349 Å), and is 7.6 Å thick, with its lowest 60% of atoms held and Co and Si outermost. In rev-vdW-DF2 its surface energy is 16% above that of the lowest face that was tried, (111), at chemical potentials midway between those of the film's equilibria with its two neighbouring solids. In rev-vdW-DF2's tests of this slab with Cl, CO and an adatom, a finer k-mesh than the energies' moved an energy of adsorption by up to 0.03 eV (1.8%), a wider cell (where the site was the same) by 0.02 eV (1.3%), and more held layers by 0.03 eV (1.8%), where the percentages are of those energies' mean size.", "method": "Plane-wave PAW DFT in our DFT code. rev-vdW-DF2 made the structures and vibrations, from starts that learned potentials proposed, and r²SCAN+rVV10, optB88-vdW and RPBE are single points on those structures. optB88-vdW is close kin to rev-vdW-DF2, so their agreement shows little, and RPBE has no dispersion, so it binds large fragments too weakly. A star marks what is adsorbed. Each fragment is alone in its cell on a clean face, where a film that grows is crowded and rough. Energies are electronic, with no zero-point energy unless they say so. The slab is Co30Si60, with its lowest 54 atoms held, in a cell of 1.21 nm² by 22.5 Å, with a dipole correction. Its k-mesh is 2×2 shifted for structures and 3×3 shifted for energies, which are extrapolated from a Gaussian smearing of 0.2 eV. Each energy had a search for lower electronic states. rev-vdW-DF2's also tested for a magnet, and the other methods have spin only where it found one. Wavenumbers are with the slab held still, so by the reduced mass the stretch of a bond to one of its atoms is too low, by up to about half where that atom is much the lighter. Reactants and products are each at their lowest found, and apart, from runs that aren't among those timed here. Free molecules and solids were relaxed in rev-vdW-DF2 too, in cells and meshes of their own, and each method has one cutoff for them and the slab. Atoms count as bonded within 1.22 times the sum of their covalent radii plus 0.1 Å, and hollows of different stacking aren't told apart.", "search": "The learned potential PET-MAD began 18 scans and 40 guesses with the bonds half made, and refined the lowest, which it also tried at 24 other places. Another learned potential climbed from 32 copies of the lowest tops. DFT tried 4 of the lowest paths, and a lower one may exist. Moves between sites and conformers are taken to be faster than the step. One calculator jumped between all these structures, which is the likely cause of any warning on its trajectory's energy.", "known_errors": ["Against 15 barriers of small molecules on Ru, Rh, Ir and NiAl, derived from measurements (three are those of functionals that match molecular beams, one of them RPBE), the mean absolute error was 0.41 eV (46% of the mean size) in rev-vdW-DF2, 0.50 (55%) in r²SCAN+rVV10, 0.35 (39%) in optB88-vdW and 0.16 (18%) in RPBE. On average rev-vdW-DF2 put the 7 from the gas 0.56 eV (77%) too low, the 5 splittings on the surface 0.29 eV (31%) too low and the 3 recombinations 0.28 eV (22%) too high. In rev-vdW-DF2, 29 differences between them of over 0.2 eV (0.87 on average) were 58% off, and 86% had the right sign. So rev-vdW-DF2 missed our pass mark (0.2 eV and 25%, with differences under 50% off and 85% right in sign). RPBE met it. Trends between faces are barely tested. No measured case had a halogen, a precursor or a large ligand, or was on Mo or a silicide.", "A random 162 steps were searched again on PET-MAD alone, about three times as hard and from another seed. In rev-vdW-DF2 its top was over 0.1 eV lower (about 14% of a typical barrier) in 24, and that much higher in 11. Only 10 of the lower ones were converged saddles that lead to the products, and those were at most 0.5 eV lower.", "As a test of the program alone, VASP made r²SCAN+rVV10 single points on the same structures for 1099 steps of smaller fragments without spin. Its barriers differed from our DFT code's by a mean 0.004 eV (0.6% of their mean size), and by at most 0.03."], "outcome": "The top is a saddle that was converged on DFT's forces, with a negative curvature along its mode. DFT relaxations from its two sides gave the structures before and after it. Those could stop at 0.05 eV/Å, so either may be a shelf and no true minimum.", "top_above_the_reactants_eV": {"rev-vdW-DF2": 1.83, "r²SCAN+rVV10": 1.92, "optB88-vdW": 1.93, "RPBE": 1.91, "range": "0.10 eV, 5% of their mean size (0.10 eV without RPBE)"}, "top_above_the_free_molecule_eV": {"rev-vdW-DF2": -0.82, "r²SCAN+rVV10": -1.11, "optB88-vdW": -0.63, "RPBE": -0.1, "range": "1.01 eV, 152% of their mean size (0.48 eV without RPBE)", "signs": "agree"}, "reaction_energy_eV": {"rev-vdW-DF2": 1.01, "r²SCAN+rVV10": 0.97, "optB88-vdW": 1.03, "RPBE": 1.07, "range": "0.10 eV, 10% of their mean size (0.06 eV without RPBE)", "signs": "agree"}, "rates": {"about": "By transition-state theory, at kT/h over the highest in free energy of the top and the two sides, with no tunnelling, diffusion or count of equivalent paths. Where two fragments meet, a constant is per site, and is to be multiplied by both coverages. The adsorbate's atoms vibrate harmonically on a rigid slab, with imaginary modes and those under 50 cm⁻¹ raised to that, which understates the entropy of what is loosely bound.", "°C": [200, 300, 400], "forward": {"rev-vdW-DF2_zero_point_change_to_the_top_eV": -0.22, "rev-vdW-DF2_prefactor_over_the_top_at_300_°C_per_s": "1.4e+13", "log10_rate_constant_per_s": {"rev-vdW-DF2": [-4.1, -1.0, 1.2], "r²SCAN+rVV10": [-5.0, -1.8, 0.5], "optB88-vdW": [-5.2, -1.9, 0.4], "RPBE": [-5.0, -1.8, 0.5], "range": [1.1, 0.9, 0.8], "range_without_RPBE": [1.1, 0.9, 0.8]}}, "backward": {"rev-vdW-DF2_zero_point_change_to_the_top_eV": -0.08, "rev-vdW-DF2_prefactor_over_the_top_at_300_°C_per_s": "7.2e+12", "log10_rate_constant_per_s": {"rev-vdW-DF2": [4.9, 6.4, 7.4], "r²SCAN+rVV10": [3.6, 5.3, 6.4], "optB88-vdW": [4.0, 5.6, 6.7], "RPBE": [4.6, 6.1, 7.1], "range": [1.3, 1.1, 1.0], "range_without_RPBE": [1.3, 1.1, 1.0]}}, "from_the_gas": {"about": "Of an ideal gas that is trapped at every collision, and then either leaves or takes this step, on 15 sites a nm².", "collisions_per_site_and_s_at_10_Pa": [16000.0, 14000.0, 13000.0], "log10_chance_per_collision": {"rev-vdW-DF2": [0.0, 0.0, 0.0], "r²SCAN+rVV10": [0.0, 0.0, 0.0], "optB88-vdW": [0.0, 0.0, 0.0], "RPBE": [-1.8, -2.1, -2.3], "range": [1.8, 2.1, 2.3], "range_without_RPBE": [0.0, 0.0, 0.0]}}}, "in_rev-vdW-DF2": {"apart": {"C2H2*": "C to 1 Co and 1 Si (×2)", "CHC*": "C to 1 Co and 1 Si (×2)", "H*": "H to 1 Co and 1 Si"}, "along_the_path": {"before": {"eV_against_the_top_on_the_structures_mesh": -0.86, "parting_C3–H4_Å": 1.11, "bonded": "C to 1 Co and 1 Si (×2)"}, "top": {"eV_against_the_top_on_the_structures_mesh": 0.0, "parting_C3–H4_Å": 1.6, "bonded": "C to 1 Co and 1 Si (×2)"}, "after": {"eV_against_the_top_on_the_structures_mesh": -0.79, "parting_C3–H4_Å": 2.81, "bonded": "C to 1 Co and 1 Si (×2); H to 1 Co and 1 Si"}}, "at_the_top": {"bonds_to_the_slab_Å": {"C1–Si(s)": [1.93], "C1–Co(s)": [2.04], "C3–Si(s)": [1.85], "C3–Co(s)": [2.01]}, "own_bonds_Å": {"C1–H2": 1.1, "C1–C3": 1.37}, "bader_charge_e": -1.6, "bader_charges_e": {"C1": -0.7, "H2": 0.09, "C3": -0.91, "H4": -0.09}, "work_function_eV": {"clean": 5.09, "with_it": 4.87}, "d_band_centre_of_the_bonded_atoms_when_clean_eV": -1.17, "largest_move_of_a_slab_atom_Å": 0.38, "wavenumbers_cm-1": "1269i 261 358 404 502 529 684 735 961 995 1324 3028", "structure_Å": "C1 0.00 0.00 1.54; H2 0.43 -0.09 2.54; C3 -0.86 0.95 1.06; H4 -2.26 0.28 0.67; Co(s) 0.84 1.02 -0.02; Si(s) 0.33 -1.38 0.23; Si(s) -1.04 2.54 0.12"}}, "notes": ["No barrier was sought between the gas and its adsorbed state."], "run_times": ["a search for a fragment's poses with the learned potential PET-MAD (94 atoms): 253 s on 16 vCPUs (Intel Xeon).", "a search for a step's saddles with the learned potential PET-MAD (94 atoms): 762 s on 16 vCPUs (AMD EPYC).", "rev-vdW-DF2 search for a saddle and its ends in our DFT code, with the learned potential PET-MAD choosing the steps, 2 runs (94 atoms): 306 to 1,002 s each on 16 vCPUs (AMD EPYC).", "rev-vdW-DF2 relaxation of a slab in our DFT code (90 atoms): 25 s on 16 vCPUs (AMD EPYC).", "rev-vdW-DF2 single point on a slab in our DFT code, with a search for lower electronic states, 3 runs (90 to 94 atoms): 28 to 376 s each on 16 vCPUs (AMD EPYC).", "r²SCAN+rVV10 single point on a slab in our DFT code, with a search for lower electronic states, 2 runs (90 to 94 atoms): 234 to 306 s each on 16 vCPUs (Intel Xeon).", "optB88-vdW single point on a slab in our DFT code, with a search for lower electronic states, 2 runs (90 to 94 atoms): 46 to 63 s each on 16 vCPUs (AMD EPYC, Intel Xeon).", "RPBE single point on a slab in our DFT code, with a search for lower electronic states, 2 runs (90 to 94 atoms): 44 to 50 s each on 16 vCPUs (AMD EPYC, Intel Xeon).", "searches for saddles and their ends with a learned potential, and not DFT (94 atoms): 19 s on one shared H100.", "rev-vdW-DF2 force constants of an adsorbate by finite differences in our DFT code (94 atoms): 412 s on 16 vCPUs (AMD EPYC)."]}